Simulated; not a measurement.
{"formula": "Au4ZnIn", "space_group": "P2_1/m", "property": "Mössbauer parameters", "of": {"nucleus": "197Au"}, "method": {"name": "r²SCAN", "program": "dft", "known_error": "Those of linear gold(I) were 11 to 38% too small, and those of square-planar gold(III) up to 1.9 mm/s off, most of all where the measured one is near zero."}, "notes": ["Spin–orbit coupling is left out, which can move the gradients at and beside Au and In. In our tests it moved some heavy elements' by next to nothing, and Bi's in Bi₂Se₃ by over half."], "caution": "Some of these results are doubtful; see the notes after them.", "structure": {"cell": {"a": 5.254, "b": 5.696, "c": 7.515, "beta": 106.59}, "sites": [["Au", "2e", 0.1319, 0.25, 0.3582], ["Au", "2e", 0.2006, 0.25, 0.9971], ["Au", "4f", 0.396, 0.001, 0.7099], ["Zn", "2e", 0.7202, 0.25, 0.0153], ["In", "2e", 0.8504, 0.25, 0.6405]], "relaxed_in": "r²SCAN", "starting_structure": "a calculated one from the Alexandria database"}, "values": {"sites": {"Au1": {"isomer_shift_mm_per_s": null, "quadrupole_splitting_mm_per_s": 0.72, "Vzz_1e21_V_per_m2": 6.81, "asymmetry": 0.15, "Vzz_axis": "along b (towards a neighbouring In)"}, "Au2": {"isomer_shift_mm_per_s": null, "quadrupole_splitting_mm_per_s": 1.6, "Vzz_1e21_V_per_m2": 15.0, "asymmetry": 0.12, "Vzz_axis": "along b"}, "Au3": {"isomer_shift_mm_per_s": null, "quadrupole_splitting_mm_per_s": -1.56, "Vzz_1e21_V_per_m2": -14.4, "asymmetry": 0.36, "Vzz_axis": "towards a neighbouring Au"}}}, "ground_state": {"method": "r²SCAN", "program": "dft", "energy_above_hull_meV_per_atom": 51, "magnetic_order": "none"}, "notes_on_the_results": {"notes": ["The parameters are for atoms at rest. Velocities are for the γ ray of 77.3 keV. The splitting has the sign of eQVzz, for the ground level's tabulated quadrupole moment Q of +547 mb (Stone, IAEA, INDC(NDS)-0833, 2021). A site's number counts its element's sites in the structure's order.", "At Au1 the isomer shift comes out as +0.91 mm/s.", "At Au1, a coarser mesh of k-points changes the quadrupole splitting by 0.07 mm/s.", "At Au2 the isomer shift comes out as +2.03 mm/s.", "At Au3 the isomer shift comes out as +0.50 mm/s.", "By Löwdin's projections in the DFT code, Au1's d orbitals hold 9.73 electrons, and dxy + dx²−y² − (dxz + dyz)/2 − dz² is +0.04, with z along the axis of Vzz; Au2's d orbitals hold 9.76 electrons, and dxy + dx²−y² − (dxz + dyz)/2 − dz² is −0.05, with z along the axis of Vzz; Au3's d orbitals hold 9.74 electrons, and dxy + dx²−y² − (dxz + dyz)/2 − dz² is +0.01, with z along the axis of Vzz. These counts move charge from anions to cations, so they compare only between sites with like neighbours, and to about 0.03 electron. A positive imbalance makes Vzz more positive, but uneven p orbitals, which aren't counted, often outweigh it.", "The isomer shift is against a source in Pt, from the density at the nucleus by a straight line that is fitted to the measured shifts of 12 sites. It misses those by nearly a fifth of their range, so the shift isn't given as a value."]}, "run_times": {"this_property": ["r²SCAN single point with electric field gradients (12 atoms, 840 k-points): 49 s on 16 vCPUs (Intel Xeon).", "r²SCAN single point with electric field gradients on a coarser k-mesh as a check (12 atoms, 400 k-points): 65 s on 4 vCPUs (Intel Xeon).", "r²SCAN single point (12 atoms, 400 k-points): 51 s on 16 vCPUs (Intel Xeon).", "Together these used 31 vCPU-minutes."]}}